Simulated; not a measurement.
{"formula": "GaS", "space_group": "C2/m", "property": "relaxed structure and formation energy", "method": {"name": "r²SCAN+rVV10", "program": "dft", "known_error": "On layered crystals in our tests, it missed measured formation enthalpies by 0.08 eV per atom and volumes by 1.9% on average. Its competing phases and elements may have used any of our builds. Put on one zero, their energies agreed within 0.13 meV per atom in nine of ten, but about one magnetic run in fifty ended in another state."}, "notes": ["A learned potential took the relaxation's first steps, and DFT finished it. No distortion of lower symmetry was looked for, except any that an order of spins or orbitals brings, so the crystal may be unstable against one.", "The hull is built from a list of measured and predicted phases of these elements, in the same method. Most of those were relaxed by a learned potential and then loosely by DFT, which in a few left the potential's cell as it was.", "A label such as Ga1 counts that element's sites, in the structure's order.", "The formation energy is relative to α-Ga and orthorhombic S₈.", "The gap in r²SCAN+rVV10 is typically 20 to 30% too narrow, by our tests."], "values": {"formation_energy_eV_per_atom": -0.739, "energy_above_hull_meV_per_atom": 36, "cohesive_energy_eV_per_atom": 3.79, "band_gap_eV": 2.21, "gap_is_direct": false, "least_direct_gap_eV": 2.24, "density_g_per_cm3": 3.88, "volume_Å3_per_atom": 21.76, "magnetic_order": "none", "dimensions_of_bonding": 2, "is_polar": false, "nearest_neighbours_Å": {"Ga–S": 2.32}, "neighbours": {"Ga1": "3 S (2 at 2.35 and 1 at 2.38 Å) and 1 Ga at 2.43 Å [GaS₃, with angles of 99 and 110°]", "Ga2": "3 S (2 at 2.33 and 1 at 2.34 Å) and 1 Ga at 2.41 Å [GaS₃, with angles of 100 and 109°]", "Ga3": "3 S (1 at 2.32 and 2 at 2.33 Å) and 1 Ga at 2.41 Å [GaS₃, with angles of 100 and 108°]", "S1": "3 Ga (2 at 2.33 and 1 at 2.38 Å)", "S2": "3 Ga (1 at 2.32 and 2 at 2.33 Å)", "S3": "3 Ga (1 at 2.34 and 2 at 2.35 Å)"}, "lowest_mixture_of_other_formulas": [{"formula": "Ga7S10", "space_group": "R32", "share_of_atoms": 0.85, "formation_energy_eV_per_atom": -0.803, "structure_is_by_analogy": true}, {"formula": "Ga", "share_of_atoms": 0.15}], "energy_above_that_mixture_meV_per_atom": -56}, "measured": ["Measured on GaS (beta polytype, hexagonal, P63/mmc): band gap 2.59 eV (77 K).", "Measured on GaS (beta polytype, hexagonal, P63/mmc): band gap 2.53 eV (300 K, photomodulated reflectance).", "Measured on GaS (β): band gap 2.5 eV (indirect).", "Measured on GaS (hexagonal, P63/mmc): density 3.75 g/cm³.", "Measured on GaS (P63/mmc): density 3.864 g/cm³.", "Measured on GaS (hexagonal (lamellar), P63/mmc): density 3.86 g/cm³.", "Measured on GaS (P63/mmc): formation enthalpy -209.3 kJ/mol (298 K).", "Measured on GaS (P63/mmc): formation enthalpy -210 kJ/mol, or -1.09 eV/atom (298 K, thermochemical tables).", "Measured on GaS (P63/mmc): formation enthalpy -210 kJ/mol (298 K, thermochemical tables).", "Measured on GaS (hexagonal, P63/mmc): smallest direct gap 3.05 eV.", "Measured on GaS (P63/mmc): smallest direct gap 2.83 eV (single crystal, 298 K, peak position, possibly excitonic, reflection peak).", "Measured on GaS (P63/mmc): volume 21.57 Å³/atom (diffraction)."], "structure": {"cell": {"a": 16.001, "b": 3.58, "c": 9.395, "beta": 103.98}, "sites": [["Ga", "4i", 0.0686, 0, 0.0905], ["Ga", "4i", 0.2503, 0, 0.7007], ["Ga", "4i", 0.3631, 0, 0.5715], ["S", "4i", 0.0473, 0, 0.3321], ["S", "4i", 0.3448, 0, 0.3185], ["S", "4i", 0.3417, 0, 0.936]], "relaxed_in": "r²SCAN+rVV10", "before_relaxation": {"source": "a calculated one from the Alexandria database", "space_group": "C2/m", "cell": {"a": 17.445, "b": 3.624, "c": 10.012, "beta": 109.57}, "sites": [["Ga", "4i", 0.0674, 0, 0.093], ["Ga", "4i", 0.256, 0, 0.6937], ["Ga", "4i", 0.3582, 0, 0.5766], ["S", "4i", 0.0543, 0, 0.3241], ["S", "4i", 0.3342, 0, 0.3308], ["S", "4i", 0.3494, 0, 0.9275]]}}, "notes_on_the_results": {"notes": ["Through its 3 S, each Ga shares corners with 6 Ga (Ga–S–Ga 90 to 100°).", "The strongest bonds, judged by their lengths, form layers, and the shortest contact between those is S–S at 3.58 Å.", "The crystal lies 36 meV per atom above another structure of this formula, a measured one (COD 9008966) in space group P6_3/mmc. That structure has a formation energy of −0.774 eV per atom and 21.6 Å³ per atom, and is listed with 8 atoms in its primitive cell. On its own mesh of k-points, that structure's gap is 1.9 eV in r²SCAN+rVV10.", "No moments survive from a start with parallel spins.", "The band gap is indirect, from a point near k = (0.83, 0, 0.19) to the zone-boundary point k = (1, 0, −0.5). At their nearest, the two edges' k-points lie 0.24 Å⁻¹ apart. The least direct gap lies at the zone-boundary point k = (1, 0, −0.5). Here k is in the reciprocal axes of the conventional cell."]}, "run_times": {"relaxation_and_ground_state": ["The learned potential PET-MAD, first guess at the structure, which DFT may not use (12 atoms): 11 s on 4 vCPUs (Intel Xeon).", "r²SCAN+rVV10 single point (12 atoms, 60 k-points, spin-polarised): 7 s on 16 vCPUs (AMD EPYC).", "r²SCAN+rVV10 relaxation, 2 runs (12 atoms): 11 s (180 k-points, 2 steps) and 12 s (60 k-points, 8 steps) on 16 vCPUs (AMD EPYC).", "r²SCAN+rVV10 single point with band energies (12 atoms, 60 k-points, bands at 90 k-points): 10 s on 16 vCPUs (AMD EPYC).", "r²SCAN+rVV10 single point with band energies, 2 runs (12 atoms, 60 k-points): 9 s (bands at 11 k-points) and 12 s (bands at 18 k-points) on 4 vCPUs (AMD EPYC).", "Together these used 13 vCPU-minutes."]}}